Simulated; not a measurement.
{"guest": "Si", "face": "RuAl(100)", "about": "Si in place of Al, from the face inwards. That bears on whether it gathers at the face of a growing film of RuAl, or is buried in it. The face was cut from the crystal with a = 2.99 Å, with Al outermost.", "method": "Plane-wave PAW DFT in VASP 6.6.1, with its usual datasets at 450 eV. rev-vdW-DF2 made the structures, from the proposals of the learned potential PET-MAD. RPBE, BEEF-vdW and r²SCAN+rVV10 are single points on those, with all lengths scaled to each one's own lattice. The face is an ideal one, in a small cell with no other defect, and energies are electronic unless they say otherwise. The slab is Al40Ru32, 11.8 Å thick with its lowest 24 atoms held, in a cell of 0.72 nm² by 25.5 Å. Its k-mesh is 3×3 for structures and 4×4 shifted for energies, which are extrapolated from a Gaussian smearing of 0.2 eV, and have a dipole correction. The slab's runs have no spin, and each state was tested for a magnet from one start in rev-vdW-DF2. Against rev-vdW-DF2's, lengths are +1.0% in RPBE, +0.6% in BEEF-vdW, -0.4% in r²SCAN+rVV10. The guest is counted from solid Si, and the atom that it replaces from solid Al, which needn't be in equilibrium with this compound.", "search": "One Al atom was replaced in each of 3 of its planes. At each site, PET-MAD relaxed 32 starts up to 1.5 Å off the site, and DFT the lowest one or two that stayed within 2.4 Å of it and left the other atoms on theirs. Any structure in which whole planes of the film had slid was set aside, even if lower, since these values are for the unfaulted film. The guest may be lower between the atoms, on top of the face, or where a neighbour has filled the site, none of which is sought here, and nor is any barrier.", "known_errors": ["Our check against measurements, mostly quoted ones, had only lone atoms in pure metals, with no halogen and only two on a lattice site. It added the interstitials' zero-point energies. For the deepest H's energy against the enthalpy of solution in the bulk, in 14 cases (H), rev-vdW-DF2 was off by a mean 0.11 eV (24% of their mean size), and by 21% in the changes between them, which met our mark. The first figure is 42% in RPBE, 52% in BEEF-vdW and 23% in r²SCAN+rVV10. For the face's state against the deepest, beside the enthalpy of segregation, in 15 cases (C, S, Si and H), rev-vdW-DF2 was off by a mean 0.29 eV (23% of their mean size), and by 56% in the changes between them, which missed our mark. The first figure is 25% in RPBE, 25% in BEEF-vdW and 30% in r²SCAN+rVV10. Those on a lattice site were off by 0.70 eV (50%) and 0.75 eV (79%), against measurements that we had marked beforehand as weak.", "In random samples, the differences between a case's states and tops moved by a mean 0.01 eV (1% of their mean size) and at most 0.10 eV, in 174 cases, with two more k-points each way in rev-vdW-DF2. Lone atoms' formation energies then moved by a mean 0.01 eV (1% of their mean size) and at most 0.14 eV, in 171 cases. The Bader charges' grid wasn't tested.", "Our DFT code, a second code with its own datasets, differed on the energies between states and tops by a mean 0.02 eV (1% of their mean size) and at most 0.14 eV, in 122 cases, and in r²SCAN+rVV10 by a mean 0.02 eV (1% of their mean size) and at most 0.15 eV, in 122 cases. It didn't repeat the formation energies.", "On lattice sites, a larger slab moved those differences in rev-vdW-DF2 by a mean 0.11 eV (13% of their mean size) and at most 0.53 eV, in 18 cases, and the formation energies by a mean 0.09 eV (5% of their mean size) and at most 0.59 eV, in 20 cases.", "Between the atoms, a larger slab moved those differences in rev-vdW-DF2 by a mean 0.08 eV (4% of their mean size) and at most 0.37 eV, in 9 cases, and the formation energies by a mean 0.05 eV (4% of their mean size) and at most 0.20 eV, in 9 cases.", "With three times the starts, on the same potential, 1 of 119 states and 1 of 15 tops were new or over 0.05 eV lower."], "sites": [{"site_under_the_outermost_atoms_Å": 0.0, "the_guest_lies": "in the site", "formation_energy_eV": {"rev-vdW-DF2": 0.12, "RPBE": 0.05, "BEEF-vdW": 0.11, "r²SCAN+rVV10": 0.08, "range": "0.07 eV, of values near zero", "signs": "agree"}, "energy_over_that_at_5.8_Å_eV": {"rev-vdW-DF2": 0.48, "RPBE": 0.41, "BEEF-vdW": 0.44, "r²SCAN+rVV10": 0.5, "range": "0.09 eV, 20% of their mean size", "signs": "agree"}, "in_rev-vdW-DF2": {"move_off_the_site_Å": 0.19, "height_over_the_clean_face's_outermost_atoms_Å": -0.19, "nearest_neighbours_Å": {"Ru": [2.34, 2.34, 2.34, 2.34], "Al": [2.68]}, "bader_charge_e": 0.54, "largest_move_of_a_film_atom_Å": 0.05, "it_and_its_neighbours_Å": "Si 0.00 0.00 -0.19; Ru -2.10 0.00 -1.22; Ru 0.00 2.10 -1.22; Ru 2.10 0.00 -1.23; Ru 0.00 -2.10 -1.23; Al 0.00 0.00 -2.87"}}, {"site_under_the_outermost_atoms_Å": 2.8, "the_guest_lies": "in the site", "formation_energy_eV": {"rev-vdW-DF2": -0.16, "RPBE": -0.15, "BEEF-vdW": -0.13, "r²SCAN+rVV10": -0.2, "range": "0.07 eV, 44% of their mean size", "signs": "agree"}, "energy_over_that_at_5.8_Å_eV": {"rev-vdW-DF2": 0.2, "RPBE": 0.21, "BEEF-vdW": 0.2, "r²SCAN+rVV10": 0.22, "range": "0.02 eV, 10% of their mean size", "signs": "agree"}, "in_rev-vdW-DF2": {"move_off_the_site_Å": 0.02, "height_over_the_clean_face's_outermost_atoms_Å": -2.83, "nearest_neighbours_Å": {"Ru": [2.53, 2.53, 2.53, 2.53, 2.58, 2.58, 2.58, 2.58], "Al": [2.85, 2.99, 3.03, 3.03, 3.03, 3.03]}, "bader_charge_e": 0.56, "largest_move_of_a_film_atom_Å": 0.06, "it_and_its_neighbours_Å": "Si 0.00 0.00 -2.83; Ru 0.00 2.07 -4.27; Ru -2.07 0.00 -4.27; Ru 2.08 0.00 -4.27; Ru 0.00 -2.08 -4.28; Ru 0.00 -2.08 -1.31; Ru 0.00 2.08 -1.31; Ru 2.08 0.00 -1.31; Ru -2.08 0.00 -1.31; Al 0.00 0.00 0.02; Al 0.00 0.00 -5.83; Al 2.14 2.14 -2.83; Al -2.14 -2.14 -2.83; Al 2.14 -2.14 -2.83; Al -2.14 2.14 -2.83"}}, {"site_under_the_outermost_atoms_Å": 5.8, "the_guest_lies": "in the site", "formation_energy_eV": {"rev-vdW-DF2": -0.36, "RPBE": -0.36, "BEEF-vdW": -0.33, "r²SCAN+rVV10": -0.42, "range": "0.09 eV, 24% of their mean size", "signs": "agree"}, "in_rev-vdW-DF2": {"move_off_the_site_Å": 0.01, "height_over_the_clean_face's_outermost_atoms_Å": -5.8, "nearest_neighbours_Å": {"Ru": [2.53, 2.53, 2.53, 2.53, 2.54, 2.54, 2.54, 2.54], "Al": [2.98, 3.0, 3.03, 3.03, 3.03, 3.03]}, "bader_charge_e": 0.61, "largest_move_of_a_film_atom_Å": 0.06, "it_and_its_neighbours_Å": "Si 0.00 0.00 -5.80; Ru 0.00 2.08 -7.25; Ru -2.08 0.00 -7.25; Ru 2.07 0.00 -4.34; Ru 0.00 -2.07 -4.34; Ru 0.00 2.07 -4.34; Ru 0.00 -2.08 -7.25; Ru 2.08 0.00 -7.25; Ru -2.07 0.00 -4.34; Al 0.00 0.00 -8.78; Al 0.00 0.00 -2.80; Al -2.14 2.14 -5.80; Al 2.14 -2.14 -5.80; Al 2.14 2.14 -5.80; Al -2.14 -2.14 -5.80"}}], "run_times": ["rev-vdW-DF2 single points on a crystal at several volumes in VASP, 3 runs (1 to 2 atoms): 364 to 395 s each on 16 vCPUs (AMD EPYC).", "RPBE single points on a crystal at several volumes in VASP, 3 runs (1 to 2 atoms): 19 to 29 s each on 16 vCPUs (AMD EPYC).", "BEEF-vdW single points on a crystal at several volumes in VASP, 3 runs (1 to 2 atoms): 347 to 395 s each on 16 vCPUs (AMD EPYC).", "r²SCAN+rVV10 single points on a crystal at several volumes in VASP, 3 runs (1 to 2 atoms): 96 to 367 s each on 16 vCPUs (AMD EPYC).", "a search with the learned potential PET-MAD, 4 runs (72 atoms): 42 to 73 s each on 16 vCPUs (AMD EPYC).", "rev-vdW-DF2 relaxation of a slab in VASP, with the learned potential PET-MAD choosing the steps, 5 runs (72 atoms): 846 to 1,344 s each on 16 vCPUs (AMD EPYC, Intel Xeon).", "rev-vdW-DF2 single point on a slab in VASP, with Bader's charges by critic2, 4 runs (72 atoms): 734 to 1,029 s each on 16 vCPUs (AMD EPYC).", "RPBE, BEEF-vdW and r²SCAN+rVV10 single points on a slab in VASP, 4 runs (72 atoms): 2,734 to 4,327 s each on 16 vCPUs (AMD EPYC, Intel Xeon).", "rev-vdW-DF2 test for spin in VASP, 4 runs (72 atoms): 2,073 to 13,016 s each on 16 vCPUs (AMD EPYC)."]}